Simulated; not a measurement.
{"formula": "Ge3TeSe2", "space_group": "P3m1", "property": "point defect", "of": {"defect": "Te on Ge's site", "site": ["Ge", "1b", "1/3", "2/3", 0.323]}, "method": {"name": "DD-RSH-CAM supercell at one k-point, with the atoms held where r²SCAN+rVV10 left them after a search in PBEsol, and corrected for its size", "program": "VASP 6.6.1, with our DFT code for the band gap and the permittivities, and pydefect 0.10.1 for the correction"}, "notes": ["Charges from +2 to 0 were calculated, in a supercell of 54 atoms whose images lie 12.0 Å apart. There, at one mean-value k-point, away from Γ, VASP relaxed 15 defect structures with PBEsol, and then, with r²SCAN+rVV10, the best at each charge that the defect held. A relaxation stops, often at its first step in the second functional, once it is predicted to gain under 4 meV more in the first or 8 meV in the second, and that gain is counted. One that runs out of steps may have up to 50 meV left. The size correction (after Kumagai and Oba) uses a static permittivity of 35 to 99 by axis. Of three sites it is on the one that is lowest at a charge of +2, by 0.08 and 0.13 eV in PBEsol. Its other charges were started only there, and on another site its levels may differ.", "Only the nearest neighbours are listed, so longer bonds may be left out.", "The remaining notes are on the crystal's structure and ground state.", "Without spin–orbit coupling, a narrow gap in r²SCAN+rVV10 of a compound of Sb, Te, Hg or Tl can be too wide as well as too narrow.", "With spin–orbit coupling a gap in r²SCAN+rVV10 is usually too narrow, so it needn't be nearer the real one than the gap without."], "caution": "Some of these results are doubtful; see the notes after them.", "structure": {"cell": {"a": 4.007, "c": 10.456}, "sites": [["Ge", "1a", 0, 0, 0], ["Ge", "1b", "1/3", "2/3", 0.323], ["Ge", "1c", "2/3", "1/3", 0.6801], ["Te", "1a", 0, 0, 0.4702], ["Se", "1b", "1/3", "2/3", 0.8038], ["Se", "1c", "2/3", "1/3", 0.1246]], "relaxed_in": "r²SCAN+rVV10", "starting_structure": "a calculated one from the Open Quantum Materials Database"}, "values": {"host_band_gap_eV": 0.55, "stable_charges": [2, 0], "further_charges_may_be_stable": true, "transition_levels": [{"charges": "+2/0", "above_valence_band_eV": 0.28, "below_conduction_band_eV": 0.27}]}, "ground_state": {"method": "r²SCAN+rVV10", "program": "our DFT code", "energy_above_hull_meV_per_atom": 55, "magnetic_order": "none"}, "notes_on_the_results": {"notes": ["VASP then ran DD-RSH-CAM on three of the defect's structures and on the perfect cell, with the atoms held. Those are the states that were stable in r²SCAN or might become so, and the hybrid hasn't tested any other charge. The valence-band top is the perfect cell's highest level, moved by r²SCAN's step from its k-point to the true top, and the gap of 0.6 eV is DD-RSH-CAM's by our DFT code. These values leave out spin–orbit coupling, which narrows the ground state's gap by 0.12 eV. DD-RSH-CAM's share of exact exchange falls from 100% at short range to 3% at long range, which is the inverse of the crystal's electronic permittivity, and is half way between at 0.4 Å.", "As the Fermi level rises through the gap, the defect's charge goes from +2 to 0. (+2/0) lies 0.28 eV above the valence-band top and 0.27 eV below the conduction-band bottom. It takes more than one electron at once, but there the charge +1 lies 0.02 eV higher, so near that a negative U isn't shown. No negative state was found to be stable in the gap.", "Counting from the valence-band top, the study from r²SCAN+rVV10's energies, in HSE06's gap of 0.7 eV, has (+2/0) at 0.27 eV. That puts (+2/0) 0.43 eV below HSE06's conduction-band bottom.", "At a charge of +2, it has 3 Te at 2.84 to 2.93 Å and 3 Se at 3.19 to 3.32 Å, where Ge had 3 Te at 2.78 Å and 3 Se at 3.11 Å. At a charge of 0, it has 3 Te at 2.82 to 3.32 Å and 3 Se at 3.08 to 3.30 Å, where Ge had 3 Te at 2.78 Å and 3 Se at 3.11 Å.", "No run was made at a negative charge, since the search stops where PBEsol shows no level of the defect's own for more electrons, so such a state isn't ruled out. That near the valence-band top, and at so high a charge, (+2/0) may not lie in the gap at all, given the error of the correction for the cell's size. Not every starting structure settled in the search for a distortion that traps an electron at a charge of +2, so a lower state at a charge of +1 may have been missed."], "on_the_method": {"known_error": "This sort of defect wasn't checked systematically, but donors' levels deeper than 0.1 eV were 0.4 eV from measured ones on average, and anion vacancies' 0.2 eV."}}, "run_times": {"this_property": ["Our DFT code, r²SCAN DFPT permittivity and Born charges with their ground state (6 atoms, 243 k-points, 1,125-point k-mesh for the density and further k-points of its own for the field's response): 4.5 min on 4 vCPUs (AMD EPYC).", "Our DFT code, RPA@r²SCAN dielectric matrix at one q-point with its ground state (6 atoms, 4 k-points, 1,305 empty bands, 150 eV screening cutoff): 11 s on 16 vCPUs (AMD EPYC).", "Our DFT code, DD-RSH-CAM single point (6 atoms, 144 k-points): 50 s on 16 vCPUs (AMD EPYC).", "Our DFT code, DD-RSH-CAM's screened stand-in single point with band energies, 2 runs (6 atoms, 144 k-points): 65 s (bands at 1 k-point) and 1.9 min (bands at 5 k-points) on 16 vCPUs (AMD EPYC).", "Our DFT code, r²SCAN single point, 2 runs (6 atoms): 5 s (72 k-points) and 8 s (243 k-points) on 4 vCPUs.", "Our DFT code, r²SCAN single point with band energies (6 atoms, 192 k-points, bands at 124 k-points): 11 s on 16 vCPUs (Intel Xeon).", "Our DFT code, r²SCAN single point with band energies, 2 runs (6 atoms, 192 k-points): 6 s (bands at 15 k-points) and 14 s (bands at 39 k-points) on 4 vCPUs.", "Our DFT code, HSE06 single point with band energies, 2 runs (6 atoms, 144 k-points): 58 s (bands at 1 k-point) and 1.9 min (bands at 5 k-points) on 16 vCPUs.", "Our DFT code, r²SCAN single point with band energies (6 atoms, 144 k-points, bands at 4 k-points): 9 s on 4 vCPUs (Intel Xeon Platinum 8488C).", "Our DFT code, r²SCAN DFPT Γ-point phonons, permittivity and Born charges with their ground state (6 atoms, 243 k-points, 1,125-point k-mesh for the density and further k-points of its own for the field's response): 12 min on 4 vCPUs (Intel Xeon Platinum 8488C).", "pydefect, finite-size charge corrections, 12 runs: 2 to 3 s each on 4 vCPUs, summing to 28 s.", "Its runs, timed or not, include those on the perfect crystal, and the semilocal search for the defect's structures."]}}